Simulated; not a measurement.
{"material": "P6₃/mcm Hf₅Al₃N(10-10) on Pnma PtSi(101)", "family": "joints between two conductors", "design": {"substrate": "PtSi", "film": "Hf5Al3N", "fit": 1}, "method": "One abrupt interface between two stoichiometric slabs in vacuum, at 0 K, with the film strained to the substrate. Indices are on the axes of each space group's standard setting. Each crystal was relaxed beforehand in r²SCAN+rVV10 in VASP. The learned potential PET-MAD ranked its faces and endings, and with D3 chose the arrangement, and but for magnetic metals and some other magnets set the film's thinning and inner displacements and each slab's far face, which DFT holds as they are. r²SCAN+rVV10 in our DFT code (PAW, 480 eV, dipole correction) relaxed up to 6 Å on each side of the interface, and the same atoms of each slab alone, for up to three pairs of endings. The values are those of the pair with the highest work of separation less the cost of its two cuts, which is the potential's less what the bare slabs gain in DFT.", "check_against_measurements": {"summary": "The works were compared with published values for 30 pairs. The 6 pairs of solid elements, whose values rest on estimated surface energies, were 0.27 J/m² off (root mean square), but the 24 of a metal on a carbide, nitride or boride, mostly measured as liquid drops and then raised by 28% (the median by which the solid metals' calculated surface energies exceed their liquids' measured surface tensions), were 1.3 J/m² too high on average, and their differences hardly beat predicting none (1.15 against 1.26 J/m²). The work functions of 41 faces, nearly all of elements, were 0.31 eV off, and 0.11 eV too low on average. Works between other compounds, and the distance, are unchecked. About a fifth of the library was added after this comparison: most of its magnets, ordered alloys and semimetals, every crystal of over 24 atoms, and those with Pr, Nd or a noble gas.", "properties": {"work of separation": {"bar": "missed, with an error in a change of 1.18 J/m², against a bar of 0.45 and 1.44 for predicting no change", "least_change_taken_as_resolved": "1.45 J/m²"}, "contact potential": {"bar": "missed, with an error in a change of 0.41 eV, against a bar of 0.30 and 0.82 for predicting no change", "least_change_taken_as_resolved": "0.45 eV"}}}, "warnings": ["Nothing tests how far the two crystals would react in time, or whether this interface could be grown. Other faces, endings or oxygen contents can give very different values."], "substrate": {"formula": "PtSi", "space_group": "Pnma", "lattice_lengths_A": [5.611, 3.606, 5.932], "face": "(101)", "cells_in_the_ending": 1, "outer_planes_before_relaxing": "Pt₂Si, Si at 0.9 Å, Si at 1.7 Å, Pt₂Si at 2.5 Å", "on_the_relaxed_bare_face": "each element's outermost atom lies at a depth of 0.0 Å for Si and 0.1 Å for Pt", "bare_work_function_eV": 5.13}, "film": {"formula": "Hf5Al3N", "space_group": "P6_3/mcm", "lattice_lengths_A": [8.031, 8.031, 5.629], "face": "(10-10)", "cells_in_the_ending": 1, "outer_planes_before_relaxing": "Al₂, Hf₂ at 0.5 Å, Hf₂ at 1.2 Å, Hf₂Al₂N₂ at 2.8 Å", "on_the_relaxed_bare_face": "each element's outermost atom lies at a depth of 0.0 Å for Al, 0.5 Å for Hf and 2.9 Å for N", "note": "The lattice lengths are the unstrained crystal's, and the bare levels the strained film's.", "bare_work_function_eV": 4.63}, "fit": "2 cells of Hf₅Al₃N(10-10) on 3 of PtSi(101), with [1-210] along [10-1], in 88.3 Å² and 144 atoms; the film is strained by +1.7% and −3.9% in the plane and +1.2% along its normal", "values": {"work_of_separation_J_per_m2": 3.42, "shortest_distance_across_A": 2.32, "contact_potential_eV": -0.49}, "standard_errors": {}, "definitions": {"work_of_separation_J_per_m2": "The energy to part the interface into two relaxed slabs, with the film still strained.", "shortest_distance_across_A": "The shortest distance between an atom of the substrate and one of the film.", "contact_potential_eV": "The film's work function less the substrate's, on the bare faces that join."}, "search": ["the learned potential PET-MAD, with D3's dispersion, relaxed 32 placings, and has a work of separation of 3.67 J/m² for this one", "PtSi ends, before relaxing and in one cell of its face, in Pt₂Si, Si at 0.9 Å, Si at 1.7 Å, Pt₂Si at 2.5 Å", "Hf₅Al₃N ends, before relaxing and in one cell of its face, in Al₂, Hf₂ at 0.5 Å, Hf₂ at 1.2 Å, Hf₂Al₂N₂ at 2.8 Å"], "other_endings": [], "bonding": "shortest distance across 2.32 Å (Al–Pt, the film's atom first); contacts within 1.17 times their covalent radii and 0.7 Å of both atoms' shortest: Al–Pt 7.9 per nm² at 2.32–2.80 Å, Al–Si 5.7 per nm² at 2.42–2.64 Å, Hf–Pt 10.2 per nm² at 2.81–3.14 Å, Hf–Si 9.1 per nm² at 2.85–3.19 Å", "structure": {"cell_A": [[0.0, 8.165, 0.0], [-10.818, 0.0, 0.0], [0.0, 0.0, 38.4]], "symbols": "Pt Pt Si Si Si Si Pt Pt Pt Pt Si Si Si Si Pt Pt Pt Pt Si Si Si Si Pt Pt Pt Pt Si Si Si Si Pt Pt Pt Pt Si Si Si Si Pt Pt Pt Pt Si Si Si Si Pt Pt Pt Pt Si Si Si Si Pt Pt Pt Pt Si Si Si Si Pt Pt Pt Pt Si Si Si Si Pt Pt Al Al Hf Hf Hf Hf Hf Hf Al Al N N Hf Hf Hf Hf Al Al Al Al Hf Hf Hf Hf Hf Hf Al Al N N Hf Hf Hf Hf Al Al Al Al Hf Hf Hf Hf Hf Hf Al Al N N Hf Hf Hf Hf Al Al Al Al Hf Hf Hf Hf Hf Hf Al Al N N Hf Hf Hf Hf Al Al", "substrate_atoms": 72, "positions_from_the_learned_potential_A": [[-4.51, 4.35, 6.82], [-6.31, 0.2, 6.85], [-6.31, 5.94, 6.72], [-6.31, 2.58, 7.38], [-4.51, 0.48, 8.29], [-4.5, 5.23, 8.96], [-4.51, 2.79, 9.22], [-6.3, 6.8, 9.24], [-4.5, 0.4, 10.74], [-6.32, 4.45, 10.8], [-6.31, 2.04, 10.92], [-6.31, 6.82, 11.62], [-4.51, 4.74, 12.39], [-4.43, 1.37, 13.06], [-4.49, 7.12, 13.22], [-6.3, 3.04, 13.11], [-4.46, 4.74, 14.72], [-6.31, 0.74, 14.61], [-6.3, 6.35, 14.92], [-6.31, 3.07, 15.43], [-4.51, 0.99, 16.44], [-4.7, 5.76, 17.69], [-4.76, 3.34, 17.15], [-6.31, 7.58, 16.94], [-0.91, 4.35, 6.82], [-2.71, 0.2, 6.85], [-2.71, 5.94, 6.72], [-2.71, 2.58, 7.38], [-0.9, 0.48, 8.29], [-0.89, 5.23, 8.96], [-0.91, 2.79, 9.22], [-2.7, 6.8, 9.24], [-0.9, 0.4, 10.74], [-2.71, 4.45, 10.8], [-2.7, 2.04, 10.92], [-2.7, 6.82, 11.62], [-0.9, 4.74, 12.39], [-0.89, 1.33, 13.08], [-0.9, 7.09, 13.27], [-2.64, 2.99, 13.29], [-0.89, 4.73, 14.89], [-2.63, 0.64, 14.91], [-2.73, 6.38, 15.16], [-2.74, 3.05, 15.78], [-0.89, 0.85, 16.85], [-0.9, 5.69, 17.18], [-0.9, 3.3, 17.48], [-2.88, 7.43, 17.42], [-8.12, 4.35, 6.82], [-9.92, 0.2, 6.85], [-9.92, 5.94, 6.72], [-9.92, 2.58, 7.38], [-8.11, 0.48, 8.29], [-8.11, 5.23, 8.96], [-8.12, 2.79, 9.22], [-9.91, 6.8, 9.24], [-8.11, 0.4, 10.74], [-9.92, 4.45, 10.8], [-9.91, 2.04, 10.92], [-9.92, 6.82, 11.62], [-8.11, 4.74, 12.39], [-8.18, 1.37, 13.05], [-8.14, 7.12, 13.22], [-9.96, 2.99, 13.29], [-8.14, 4.74, 14.72], [-9.99, 0.64, 14.92], [-9.88, 6.38, 15.17], [-9.86, 3.06, 15.79], [-8.1, 0.99, 16.44], [-7.9, 5.76, 17.71], [-7.83, 3.34, 17.16], [-9.73, 7.42, 17.43], [-0.92, 2.96, 31.68], [-9.03, 8.0, 31.68], [-7.66, 5.49, 31.16], [-10.37, 5.47, 31.16], [-9.02, 2.32, 30.31], [-0.91, 0.47, 30.31], [-0.9, 3.24, 28.78], [-9.02, 7.72, 28.78], [-0.91, 6.27, 28.8], [-9.01, 4.69, 28.8], [-7.67, 1.4, 28.75], [-10.37, 1.4, 28.75], [-0.91, 0.48, 27.17], [-9.02, 2.32, 27.17], [-7.67, 5.48, 26.43], [-10.37, 5.48, 26.43], [-9.02, 7.92, 25.95], [-0.91, 3.04, 25.95], [-0.91, 7.12, 24.57], [-9.02, 3.84, 24.57], [-7.67, 1.4, 24.09], [-10.37, 1.4, 24.09], [-9.01, 6.41, 23.36], [-0.9, 4.57, 23.39], [-0.9, 7.37, 21.79], [-9.03, 3.64, 21.73], [-0.91, 2.21, 21.74], [-8.97, 0.64, 21.7], [-7.67, 5.44, 21.74], [-10.37, 5.52, 21.84], [-0.9, 4.61, 20.29], [-9.04, 6.44, 20.24], [-7.7, 1.41, 19.22], [-10.38, 1.42, 19.38], [-9.38, 3.96, 18.93], [-0.9, 7.19, 19.08], [-6.33, 2.96, 31.68], [-3.62, 8.0, 31.68], [-2.25, 5.49, 31.16], [-4.96, 5.47, 31.16], [-3.61, 2.32, 30.31], [-6.32, 0.47, 30.31], [-6.31, 3.24, 28.78], [-3.61, 7.72, 28.78], [-6.32, 6.27, 28.8], [-3.6, 4.69, 28.8], [-2.26, 1.4, 28.75], [-4.97, 1.4, 28.75], [-6.31, 0.48, 27.17], [-3.61, 2.32, 27.17], [-2.26, 5.48, 26.43], [-4.96, 5.48, 26.43], [-3.61, 7.92, 25.95], [-6.31, 3.04, 25.95], [-6.32, 7.12, 24.57], [-3.61, 3.84, 24.57], [-2.26, 1.4, 24.09], [-4.96, 1.4, 24.09], [-3.61, 6.41, 23.36], [-6.31, 4.53, 23.31], [-6.31, 7.28, 21.85], [-3.6, 3.64, 21.73], [-6.32, 2.15, 21.63], [-3.65, 0.64, 21.69], [-2.26, 5.51, 21.83], [-4.96, 5.43, 21.74], [-6.32, 4.52, 20.08], [-3.59, 6.44, 20.24], [-2.24, 1.42, 19.37], [-4.94, 1.42, 19.22], [-3.24, 3.97, 18.93], [-6.3, 7.11, 19.25]], "relaxed_positions_A": [[-4.51, 4.35, 6.82], [-6.31, 0.2, 6.85], [-6.31, 5.94, 6.72], [-6.31, 2.58, 7.38], [-4.51, 0.48, 8.29], [-4.5, 5.23, 8.96], [-4.51, 2.79, 9.22], [-6.3, 6.8, 9.24], [-4.5, 0.4, 10.74], [-6.32, 4.45, 10.8], [-6.31, 2.04, 10.92], [-6.31, 6.82, 11.62], [-4.51, 4.74, 12.39], [-4.45, 1.39, 13.06], [-4.51, 7.14, 13.2], [-6.3, 3.05, 13.13], [-4.48, 4.77, 14.73], [-6.31, 0.71, 14.62], [-6.31, 6.38, 14.96], [-6.31, 3.07, 15.46], [-4.52, 1.01, 16.46], [-4.69, 5.78, 17.7], [-4.74, 3.36, 17.18], [-6.31, 7.59, 16.99], [-0.91, 4.35, 6.82], [-2.71, 0.2, 6.85], [-2.71, 5.94, 6.72], [-2.71, 2.58, 7.38], [-0.9, 0.48, 8.29], [-0.89, 5.23, 8.96], [-0.91, 2.79, 9.22], [-2.7, 6.8, 9.24], [-0.9, 0.4, 10.74], [-2.71, 4.45, 10.8], [-2.7, 2.04, 10.92], [-2.7, 6.82, 11.62], [-0.9, 4.74, 12.39], [-0.9, 1.35, 13.09], [-0.9, 7.11, 13.26], [-2.65, 3.0, 13.3], [-0.89, 4.74, 14.87], [-2.66, 0.65, 14.89], [-2.73, 6.39, 15.14], [-2.75, 3.08, 15.78], [-0.9, 0.88, 16.77], [-0.9, 5.7, 17.15], [-0.9, 3.31, 17.47], [-2.87, 7.47, 17.39], [-8.12, 4.35, 6.82], [-9.92, 0.2, 6.85], [-9.92, 5.94, 6.72], [-9.92, 2.58, 7.38], [-8.11, 0.48, 8.29], [-8.11, 5.23, 8.96], [-8.12, 2.79, 9.22], [-9.91, 6.8, 9.24], [-8.11, 0.4, 10.74], [-9.92, 4.45, 10.8], [-9.91, 2.04, 10.92], [-9.92, 6.82, 11.62], [-8.11, 4.74, 12.39], [-8.16, 1.39, 13.06], [-8.12, 7.14, 13.2], [-9.96, 3.0, 13.3], [-8.13, 4.77, 14.73], [-9.96, 0.65, 14.9], [-9.88, 6.39, 15.15], [-9.87, 3.08, 15.78], [-8.1, 1.01, 16.46], [-7.92, 5.78, 17.71], [-7.87, 3.36, 17.18], [-9.74, 7.47, 17.4], [-0.91, 2.99, 31.7], [-9.03, 8.03, 31.7], [-7.66, 5.52, 31.19], [-10.37, 5.5, 31.18], [-9.02, 2.35, 30.33], [-0.91, 0.5, 30.33], [-0.9, 3.27, 28.8], [-9.02, 7.75, 28.8], [-0.9, 6.3, 28.82], [-9.01, 4.72, 28.82], [-7.66, 1.43, 28.78], [-10.37, 1.43, 28.77], [-0.9, 0.51, 27.19], [-9.01, 2.35, 27.19], [-7.67, 5.51, 26.45], [-10.37, 5.51, 26.46], [-9.02, 7.95, 25.97], [-0.9, 3.07, 25.97], [-0.9, 7.16, 24.59], [-9.02, 3.87, 24.59], [-7.66, 1.43, 24.11], [-10.37, 1.43, 24.11], [-9.01, 6.44, 23.38], [-0.9, 4.6, 23.4], [-0.9, 7.41, 21.81], [-9.03, 3.68, 21.75], [-0.91, 2.21, 21.75], [-9.0, 0.69, 21.72], [-7.66, 5.48, 21.76], [-10.37, 5.55, 21.85], [-0.9, 4.64, 20.32], [-9.06, 6.46, 20.25], [-7.69, 1.46, 19.24], [-10.39, 1.45, 19.35], [-9.43, 4.01, 18.91], [-0.9, 7.2, 19.05], [-6.32, 2.99, 31.7], [-3.62, 8.03, 31.7], [-2.25, 5.52, 31.19], [-4.96, 5.5, 31.18], [-3.61, 2.35, 30.33], [-6.32, 0.5, 30.33], [-6.31, 3.27, 28.8], [-3.61, 7.75, 28.8], [-6.31, 6.3, 28.82], [-3.6, 4.72, 28.82], [-2.26, 1.43, 28.78], [-4.96, 1.43, 28.77], [-6.31, 0.51, 27.19], [-3.61, 2.35, 27.19], [-2.26, 5.51, 26.45], [-4.96, 5.51, 26.46], [-3.61, 7.95, 25.97], [-6.31, 3.07, 25.97], [-6.31, 7.16, 24.59], [-3.61, 3.87, 24.59], [-2.26, 1.43, 24.11], [-4.96, 1.43, 24.11], [-3.61, 6.45, 23.38], [-6.31, 4.57, 23.34], [-6.31, 7.33, 21.86], [-3.59, 3.68, 21.75], [-6.31, 2.19, 21.69], [-3.62, 0.69, 21.71], [-2.26, 5.55, 21.85], [-4.96, 5.48, 21.76], [-6.31, 4.58, 20.17], [-3.56, 6.46, 20.25], [-2.24, 1.45, 19.34], [-4.94, 1.47, 19.25], [-3.2, 4.01, 18.92], [-6.31, 7.15, 19.27]], "largest_force_eV_per_A": 0.019}, "run_times": ["structure search with the learned potential PET-MAD and D3 (144 atoms): 236 s on 16 vCPUs (AMD EPYC).", "r²SCAN+rVV10 relaxation of a slab in our DFT code, 3 runs (72 to 144 atoms): 54 to 289 s each on 16 vCPUs (AMD EPYC).", "r²SCAN+rVV10 single point of a slab in our DFT code, 3 runs (72 to 144 atoms): 47 to 502 s each on 16 vCPUs (AMD EPYC)."]}